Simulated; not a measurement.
{"what": "The passage of one Ne atom from the gas through graphene with a Stone–Wales defect.", "series": ["Gases through graphene with a Stone–Wales defect (the gas changes)", "Ne through openings in graphene (the opening changes)", "Ne through sheets with a Stone–Wales defect (the sheet changes)"], "method": "Plane-wave PAW DFT in VASP 6.6.1, with Gaussian smearing of 0.05 eV, and a correction of the energy for the cell's dipole. Structures, and every value that names no other method, are from r²SCAN+rVV10 on a shifted 2×2 k-mesh, at its own lattice constant. Structures, paths and vibrations are on quicker settings (450 eV, coarser grids and softer datasets), and the values under energies are single points at 500 eV. At each minimum and top the next lower total moment was tried too. So was the next higher, if the free guest and the empty sheet have that much, if moments were opposed, or if the gap for turning a spin was under 1.2 eV. Where a low-lying state had two or more unpaired electrons on separate atoms, one start with those opposed was tried as well. The values of HSE06+D3(BJ), rev-vdW-DF2, RPBE+D3(0) are single points at those structures, from r²SCAN+rVV10's lowest spin state and any of another total within 0.4 eV, and not their own minima or saddles. D3 is added by the library dftd3, with no three-body term. Each value under energies includes the change that r²SCAN+rVV10 gave on a shifted 4×4 k-mesh. The periodic cell is neutral, with one guest, and the sheet free-standing, with no substrate or field. Spin is collinear, with no spin–orbit coupling. Energies are static, with no zero-point or thermal terms, except where they say so.", "search": "The learned potential PET-MAD-S 1.6 proposed the structures. It relaxed the gas from 36 random places and turns within the sheet, each at a fixed height and within 2.1 Å of the defect's middle, and from ten above it. From 4 of the lowest of those in which the gas and the sheet stayed whole, it pulled the gas out to both sides, which gave 4 whole ways through. r²SCAN+rVV10 followed the lowest from end to end, by our own optimiser: each image was relaxed across the path, with a spring to its proposed place, and the saddles of any highest humps were then converged with no spring. A saddle's order was tested only in the gas's own vibrations. Minima were relaxed in r²SCAN+rVV10 with every atom free and the cell fixed. No way was tried on which the gas comes out in pieces or changes atoms with the sheet, and reactions weren't searched for, so a lower route or minimum may exist.", "lab_check": "This kind missed four of its five marks against measurements, in r²SCAN+rVV10, one of them only for want of two rates. The barriers out of bilayer silica's cage for Ar, Kr and Xe are 1% under, 11% over and 22% over those that we infer from release temperatures on Ru (Zhong et al., Adv. Funct. Mater. 29, 1806583), so their rise from Ar to Xe is 57% too steep. Ten wells on graphene are 19% deeper in all than values scaled from graphite's, and neon's twice as deep. Three wells' heights are within 4%. Of twelve measured limits on rates through perfect sheets, ten are met, and for two we have no rate. We found no measured barrier for a known vacancy, boundary or hole, so those are unchecked.", "known_errors": "The search can miss a lower path or minimum. Eight random cases were searched again, harder and from another seed: seven gave the same within 2 meV, and one a top 16% higher. In cells 1.8 times as large, three cases on graphene and h-BN had tops and wells within 7%. The other functionals are at the main one's lattice constant, so part of their spread is strain. In graphene and h-BN, RPBE gains about 0.8 eV for each Å by which the sheet's bonds lengthen in all, which can be most of a low barrier, and rev-vdW-DF2 a third of that. On the chalcogenides that turns the relaxations' noise into up to 0.01 eV, or all of helium's well. ", "definitions": "Energies count from the free, relaxed gas and the empty sheet, unless they say otherwise. The path runs from above the sheet to below it. A height is that of the gas's centre of mass over the sheet's middle plane, as that lies about the opening. A well is a minimum in which the gas is whole, and none of its atoms lies within 1.2 times their covalent radii's sum of one of the sheet's. A minimum that fails that test counts as bonded, but for a noble gas's. The energy that is simply called the well's is that of the lowest before the path's first hump, or where the faces are alike, of any deeper one after its last, whose mirror image would come first. One within the opening is any between the first and last humps, and can lie outside the sheet. The contacts are the shortest, and the tightest for the atoms' covalent radii, and needn't be whole shells. An element's widening is the mean move, away from the gas and within the sheet's plane, of its atom that is nearest to the gas and any up to 0.3 Å further.", "empty_sheet": {"cell": "C72", "lattice_constant_A": 2.456, "faces_are_alike": true, "widest_straight_channel_radius_to_the_nuclei_A": 1.5, "buckling_A": 1.26, "cell_moment_muB": 0, "about": "It was relaxed from the lowest form that an earlier search, in our DFT code, had found from starts near the plain cut. One whose atoms have hopped to other sites could be lower.", "largest_move_as_the_opening_relaxed_A": 0.67}, "free_gas": {"moment_muB": 0}, "outcome": "There is no barrier to give, as on the path that was found the defect's rotated bond has turned back, so that it's a way through the perfect sheet.", "energies": {"well_over_the_free_gas_eV": {"r²SCAN+rVV10": -0.063, "HSE06+D3(BJ)": -0.029, "rev-vdW-DF2": -0.038, "RPBE+D3(0)": -0.033}}, "agreement": {"well_over_the_free_gas": "The 4 functionals span 0.034 eV (54% of r²SCAN+rVV10's value), and agree on the sign."}, "well_before_the_top": {"height_A": 2.74, "from_the_axis_A": 1.78, "closest_contacts_A": ["Ne to C 3.19", "Ne to C 3.19", "Ne to C 3.33", "Ne to C 3.33", "Ne to C 3.35", "Ne to C 3.44"], "bader_charge_e": -0.01, "largest_move_of_a_sheet_atom_A": 0.01, "cell_moment_muB": 0}, "structures": {"about": "Cartesian positions in Å, from r²SCAN+rVV10, of the guest and then of 24 of the sheet's atoms about its way.", "cell": [[14.737, 0.0, 0.0], [-7.368, 12.762, 0.0], [0.0, 0.0, 14.0]], "empty": ["C -0.31 -0.54 -0.23", "C 0.31 0.54 0.23", "C -1.69 2.41 0.22", "C -0.36 1.84 0.39", "C -1.77 3.87 0.26", "C 0.36 -1.84 -0.39", "C 1.69 -2.41 -0.22", "C 1.77 0.61 0.39", "C 2.93 -0.25 0.22", "C 0.72 2.67 0.63", "C 1.95 1.96 0.63", "C 0.66 4.05 0.57", "C 2.92 -1.69 0.00", "C -4.24 -0.40 -0.26", "C -3.14 -4.00 -0.50", "C -4.34 -1.82 -0.39", "C -3.17 -2.60 -0.57", "C -2.93 0.25 -0.22", "C -1.77 -0.61 -0.39", "C -4.18 2.41 0.00", "C -2.92 1.69 0.00", "C -0.66 -4.05 -0.57", "C -1.95 -1.96 -0.63", "C -0.72 -2.67 -0.63"], "well_before_the_top": ["Ne -1.78 -0.06 2.74", "C -0.31 -0.54 -0.24", "C 0.31 0.54 0.22", "C -1.69 2.41 0.21", "C -0.36 1.84 0.39", "C -1.77 3.87 0.26", "C 0.36 -1.84 -0.40", "C 1.69 -2.41 -0.22", "C 1.77 0.61 0.39", "C 2.93 -0.25 0.21", "C 0.72 2.67 0.63", "C 1.95 1.96 0.63", "C 0.66 4.05 0.58", "C 2.92 -1.69 0.00", "C -4.24 -0.40 -0.27", "C -3.14 -4.00 -0.49", "C -4.34 -1.82 -0.39", "C -3.17 -2.60 -0.57", "C -2.93 0.25 -0.22", "C -1.77 -0.60 -0.40", "C -4.18 2.41 0.00", "C -2.92 1.69 -0.01", "C -0.66 -4.05 -0.57", "C -1.95 -1.96 -0.63", "C -0.72 -2.67 -0.63"]}, "run_times": ["r²SCAN+rVV10 relaxations of the perfect sheet's unit in VASP, at eight lattice constants (2 atoms): 292 s on 8 vCPUs (AMD EPYC).", "r²SCAN+rVV10 relaxation in VASP, with any trials of other spin states, 6 runs (72 to 73 atoms): 495 to 2,678 s each on 16 vCPUs (AMD EPYC, Intel Xeon).", "a search for resting places and paths, by the learned potential PET-MAD-S 1.6 (73 atoms): 1,338 s on 8 vCPUs (Intel Xeon).", "r²SCAN+rVV10 relaxation of one image across its path, in VASP, 57 runs (73 atoms): 323 to 10,843 s each on 16 vCPUs (AMD EPYC, Intel Xeon).", "r²SCAN+rVV10 search for a saddle in VASP, with the guest's vibrations and any trials of other spin states there, 5 runs (73 atoms): 4,866 to 17,327 s each on 16 vCPUs (AMD EPYC).", "single points in VASP, with any trials of other spin states, by r²SCAN+rVV10, rev-vdW-DF2, RPBE+D3(0), 5 runs (72 to 73 atoms): 1,383 to 34,953 s each on 16 vCPUs (AMD EPYC, Intel Xeon).", "single points in VASP, with any trials of other spin states, by r²SCAN+rVV10, HSE06+D3(BJ), 5 runs (72 to 73 atoms): 1,512 to 9,375 s each on 32 vCPUs (AMD EPYC).", "single points in VASP, with any trials of other spin states, by r²SCAN+rVV10 (72 atoms): 3,606 s on 16 vCPUs (Intel Xeon).", "single points in VASP, with any trials of other spin states, by r²SCAN+rVV10, rev-vdW-DF2, RPBE+D3(0) (1 atoms): 257 s on 8 vCPUs (AMD EPYC).", "single points in VASP, with any trials of other spin states, by r²SCAN+rVV10, HSE06+D3(BJ) (1 atoms): 100 s on 8 vCPUs (AMD EPYC).", "single points in VASP, with any trials of other spin states, by r²SCAN+rVV10 (1 atoms): 58 s on 8 vCPUs (AMD EPYC)."]}